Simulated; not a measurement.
{"material": "amorphous Co₇₄B₁₄Si₇Ti₅", "nominal_atomic_percent": {"B": 14.0, "Co": 74.0, "Si": 7.0, "Ti": 5.0}, "how_its_cells_were_made": "The learned potential PET-OMat-S 1.0 cooled 4 melts of about 100 atoms (starting temperature 2400 to 2600 K) at 65 to 72 K/ps, with its pressure corrected to DFT's, to 45% of their starting temperature, and then to 300 K in a few ps. VASP, in r²SCAN at one k-point, with collinear spin from a ferromagnetic start, then relaxed each glass's atoms and volume at 0 K. So fast a quench leaves more disorder than a real glass has, and the composition may really crystallise or unmix.", "cell": "Number 3 of 4. One cell's values scatter about the glass's.", "atoms_in_the_cell": {"B": 14, "Co": 74, "Si": 7, "Ti": 5}, "structure": {"method": "A learned potential's quench, relaxed in r²SCAN by VASP.", "cubic_cell_side_angstrom": 10.107, "positions_angstrom": {"B": [[3.76, 2.36, 4.91], [1.95, 5.73, 0.97], [5.37, 5.84, 6.58], [1.32, 9.97, 7.27], [4.57, 9.12, 6.73], [9.15, 7.41, 7.31], [2.44, 6.67, 7.66], [5.17, 4.34, 9.48], [4.7, 2.84, 0.25], [8.7, 9.11, 3.04], [4.87, 7.9, 1.99], [4.96, 1.98, 1.74], [6.82, 4.47, 2.85], [8.28, 3.03, 8.14]], "Co": [[4.1, 8.07, 3.85], [0.7, 0.91, 9.01], [1.99, 9.35, 0.1], [5.51, 9.57, 4.85], [4.16, 8.71, 0.2], [8.2, 3.47, 6.22], [2.89, 0.76, 8.25], [6.52, 5.87, 9.27], [9.24, 5.43, 0.17], [3.13, 2.8, 2.07], [8.49, 1.42, 9.38], [2.64, 6.86, 9.59], [7.83, 0.06, 1.42], [4.97, 3.65, 3.7], [9.73, 0.74, 3.31], [0.38, 0.03, 5.49], [0.2, 2.41, 5.12], [3.24, 5.21, 2.47], [5.26, 7.7, 8.29], [2.47, 3.82, 4.35], [9.3, 2.09, 1.28], [8.85, 4.28, 2.13], [8.15, 0.98, 5.67], [1.38, 1.16, 1.43], [6.49, 8.1, 0.49], [9.05, 9.53, 7.54], [3.77, 0.98, 0.36], [5.31, 4.23, 1.48], [6.19, 2.37, 5.25], [3.03, 8.64, 8.03], [8.99, 5.94, 5.86], [6.28, 4.12, 7.58], [10.07, 3.42, 9.07], [5.48, 9.95, 1.92], [1.02, 3.94, 1.08], [7.15, 6.83, 7.15], [6.81, 1.68, 7.62], [2.62, 7.53, 1.86], [0.21, 4.88, 4.33], [8.73, 7.66, 1.65], [2.03, 6.49, 4.12], [0.71, 8.36, 8.47], [6.55, 4.89, 5.15], [4.3, 3.83, 6.19], [4.68, 6.37, 0.59], [8.13, 6.06, 3.6], [0.45, 6.03, 2.28], [4.17, 5.51, 8.1], [7.16, 5.99, 1.35], [3.14, 9.89, 2.34], [8.49, 7.44, 9.21], [5.49, 6.13, 2.99], [4.67, 1.24, 3.61], [0.59, 9.02, 2.07], [5.06, 0.0, 8.59], [8.46, 5.09, 8.09], [9.53, 9.49, 0.07], [2.17, 1.3, 4.02], [3.79, 7.27, 6.25], [4.64, 1.16, 6.44], [0.26, 4.12, 6.74], [6.58, 9.42, 6.88], [2.89, 9.72, 5.81], [3.26, 4.45, 0.12], [0.46, 6.07, 8.14], [2.22, 5.28, 6.21], [6.17, 1.27, 0.07], [6.8, 2.37, 2.31], [6.07, 7.25, 5.12], [9.63, 1.73, 7.24], [6.78, 8.2, 2.99], [9.95, 7.69, 3.92], [7.26, 0.44, 3.67], [4.41, 2.67, 8.41]], "Si": [[0.57, 7.33, 0.38], [4.13, 5.64, 4.71], [2.21, 2.48, 9.76], [0.78, 2.89, 2.99], [2.1, 4.46, 8.33], [1.86, 8.91, 3.96], [7.31, 9.57, 9.09]], "Ti": [[7.34, 3.54, 0.05], [8.25, 8.48, 5.31], [8.33, 2.94, 3.94], [1.06, 7.75, 6.14], [2.15, 2.22, 6.62]]}}, "density": {"method": "The volume that VASP's r²SCAN gave after the learned potential's quench.", "known_error": "Against 31 measured amorphous metals it was 3% high on average, and its root-mean-square error in a change was 9%.", "g_per_cm3": 7.96}}